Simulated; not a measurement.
{"formula": "YPdGa", "space_group": "Pnma", "property": "electron–phonon coupling and superconductivity", "method": {"name": "Harmonic phonons and their coupling to the electrons by linear response in r²SCAN, without spin–orbit coupling, and then the isotropic Eliashberg equations, with an assumed μ* of 0.13, the conventional value (arXiv:cond-mat/9604124), which we take at the phonons' root mean square energy", "program": "dft", "known_error": "In our tests on 39 superconductors it gave 0.3 to 5.5 times the measured transition temperature, and typically 1.3 times, on 20 its λ was typically 1.5 times the value inferred from experiment, and a few metals that hardly superconduct, or don't, got transitions of up to 12 K."}, "notes": ["The mesh of phonons stands for a supercell 12 Å wide. The electrons' smearing of 0.4 eV, with which the phonons were calculated, can hide a weak charge-density wave. For the sums over the Fermi surface, the phonons and their coupling were interpolated onto a much denser mesh.", "With an eighth of the points on the mesh for the Fermi surface, λ comes out within 1%, and the transition within 0.1 K. The full mesh's density of states is within 3% of the converged one. The phonons' own mesh wasn't refined. At q = (0, 0, 0.5), q = (0, 0.5, 0.5), q = (0.5, 0, 0.5) and q = (0.5, 0.5, 0.5) in the reciprocal axes of the cell that is given, where a distortion would double the primitive cell, the phonons are merely interpolated, so an instability there could be missed.", "Our own script gets the gap at 0 K, which is Δ and not 2Δ, from the isotropic transition by Mitrović's fit, the coherence length from that gap, and the penetration depth from λ and the plasma energy, as means over directions for a crystal without defects."], "caution": "The crystal's structure or ground state is in some doubt; see the notes after the results.", "structure": {"cell": {"a": 6.986, "b": 4.46, "c": 7.548}, "sites": [["Y", "4c", 0.015, 0.25, 0.2018], ["Pd", "4c", 0.2891, 0.25, 0.9085], ["Ga", "4c", 0.1826, 0.25, 0.5796]], "relaxed_in": "r²SCAN", "starting_structure": "a calculated one from the Materials Project"}, "values": {"electron_phonon_coupling_lambda": 0.52, "lambda_by_the_element_that_moves": {"Y": 0.17, "Pd": 0.21, "Ga": 0.15}, "three_lowest_branches_share_of_lambda_percent": 30, "most_strongly_coupled_share_of_the_zone_that_gives_half_of_lambda_percent": 45, "superconducting_temperature_K": 0.99, "superconducting_temperature_at_other_mu_star_K": {"0.10": 1.6, "0.16": 0.54}, "superconducting_temperature_anisotropic_K": 1.0, "superconducting_temperature_by_mcmillans_formula_K": 1.1, "superconducting_temperature_by_allen_and_dynes_formula_K": 1.2, "superconducting_gap_meV": 0.15, "gap_spread_percent": 32, "london_penetration_depth_nm": 64, "coherence_length_nm": 410, "sommerfeld_coefficient_with_phonon_enhancement_mJ_per_K2_per_mol_of_formula_units": 5.9, "states_of_both_spins_at_fermi_level_per_eV_per_atom": 0.54, "plasma_energy_eV": 3.8, "root_mean_square_fermi_speed_1e6_m_per_s": 0.45, "coupling_weighted_logarithmic_mean_phonon_energy_meV": 11, "coupling_weighted_root_mean_square_phonon_energy_meV": 13, "lambda_times_mean_square_phonon_energy_meV2": 90, "phonon_energy_below_which_half_of_lambda_lies_meV": 11, "highest_phonon_energy_meV": 26}, "ground_state": {"method": "r²SCAN", "program": "dft", "energy_above_hull_meV_per_atom": 0, "magnetic_order": "none"}, "notes_on_the_results": {"notes": ["The anisotropic transition temperature is from equations that let the gap vary over the Fermi surface, and follow the density of states away from the Fermi level. At a quarter of that temperature, the middle 90% of the states at the Fermi level have gaps of 0.13 to 0.18 meV, a spread of 32% of their mean.", "The remaining notes are on the crystal's structure and ground state.", "Learned potentials relaxed some other structures of this formula and put them higher, and DFT didn't calculate them, so one may still be lower."]}, "run_times": {"this_property": ["r²SCAN single point (12 atoms, 54 k-points): 11 s on 4 vCPUs (Intel Xeon).", "r²SCAN single point (12 atoms, 400 k-points): 17 s on 16 vCPUs (Intel Xeon).", "r²SCAN relaxation (12 atoms, 168 k-points, 2 steps): 11 s on 16 vCPUs (Intel Xeon).", "r²SCAN DFPT electron–phonon coupling with its ground state, Boltzmann resistivity and Eliashberg equations (12 atoms, 216 k-points, 8-point q-mesh, 4,096-point fine k- and q-mesh): 97 min on 60 vCPUs (Intel Xeon).", "Together these used 97 vCPU-hours."]}}